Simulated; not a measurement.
{"formula": "BaSr2Te3", "space_group": "P-3m1", "property": "Seebeck coefficient against doping and temperature", "of": {"carriers": "electrons"}, "method": {"name": "Boltzmann equation at a constant relaxation time, on r²SCAN's bands with spin–orbit coupling and without rVV10", "program": "The DFT code and BoltzTraP2 26.3.1", "known_error": "In our only tests with gaps over 1 eV in r²SCAN, on three oxides and TiCoSb, whose gaps reach 2.2 eV, it fell short of all 14 measured coefficients, typically by a third. Our checks add no k-points between the lines that a note describes, so a value can occasionally be off by several times what they show, above all where many bands cross near an edge, as in a supercell."}, "notes": ["Each mass is that of one parabolic band with as many electrons and the same conductivity or Seebeck coefficient.", "The values without an axis are for grains of all orientations side by side.", "While one sign of carrier conducts, the coefficient depends on how the relaxation time changes with energy, and not on its length. The second set of values has scattering in proportion to the density of states, which in doped crystals missed measurements by more, nearly always falling short, and sometimes had the wrong sign.", "The highest power factor is sought among the dopings of 10¹⁷ to 10²¹ per cm³ that give the coefficient the carriers' own sign, and leave the Fermi level within 0.5 eV of the gap.", "Doping only moves the Fermi level in the static crystal's bands, which is crude at 10²¹ per cm³. Phonon drag and polarons are left out, and whether the crystal can be so doped or so heated isn't calculated.", "The remaining notes are on the crystal's structure and ground state.", "The gap in r²SCAN+rVV10 is typically 20 to 30% too narrow, by our tests.", "With spin–orbit coupling a gap in r²SCAN+rVV10 is usually too narrow, so it needn't be nearer the real one than the gap without."], "values": {"net_doping_per_cm3": [1e+18, 1e+19, 1e+20, 1e+21], "seebeck_coefficient_microvolt_per_K": {"300 K": [-486, -290, -118, -28], "600 K": [-576, -379, -191, -55], "900 K": [-628, -431, -238, -79]}, "seebeck_coefficient_with_scattering_by_density_of_states_microvolt_per_K": {"300 K": [-441, -247, -85, -13], "600 K": [-529, -332, -148, -29], "900 K": [-580, -382, -192, -47]}, "seebeck_coefficient_by_axis_microvolt_per_K": {"a": {"300 K": [-486, -291, -118, -30], "600 K": [-577, -380, -191, -59], "900 K": [-631, -433, -240, -86]}, "c": {"300 K": [-486, -290, -117, -26], "600 K": [-575, -377, -189, -47], "900 K": [-624, -426, -233, -64]}}, "conductivity_over_relaxation_time_1e18_per_ohm_m_s": {"300 K": [0.075, 0.75, 7.3, 63], "600 K": [0.072, 0.72, 7.1, 62], "900 K": [0.07, 0.69, 6.9, 60]}, "conductivity_over_relaxation_time_by_axis_1e18_per_ohm_m_s": {"a": {"300 K": [0.075, 0.75, 7.4, 65], "600 K": [0.073, 0.73, 7.2, 64], "900 K": [0.071, 0.71, 7.0, 64]}, "c": {"300 K": [0.074, 0.74, 7.2, 60], "600 K": [0.071, 0.71, 6.9, 58], "900 K": [0.068, 0.67, 6.6, 54]}}, "undoped_seebeck_coefficient_microvolt_per_K": {"900 K": -310}, "undoped_seebeck_coefficient_with_scattering_by_density_of_states_microvolt_per_K": {"900 K": -266}, "undoped_seebeck_coefficient_by_axis_microvolt_per_K": {"a": {"900 K": -316}, "c": {"900 K": -297}}, "undoped_conductivity_over_relaxation_time_1e18_per_ohm_m_s": {"900 K": 0.00016}, "undoped_conductivity_over_relaxation_time_by_axis_1e18_per_ohm_m_s": {"a": {"900 K": 0.00017}, "c": {"900 K": 0.00016}}, "undoped_carriers_of_each_sign_per_cm3": {"900 K": 1500000000000000.0}, "fermi_level_above_the_conduction_band_bottom_eV": {"300 K": [-0.08, -0.02, 0.07, 0.36], "600 K": [-0.22, -0.1, 0.05, 0.35], "900 K": [-0.38, -0.2, 0.0, 0.34]}, "conductivity_mass_in_electron_masses": {"300 K": [0.38, 0.38, 0.39, 0.44], "600 K": [0.39, 0.39, 0.4, 0.45], "900 K": [0.41, 0.41, 0.41, 0.47]}, "seebeck_mass_in_electron_masses": {"300 K": [0.94, 0.94, 0.95, 0.95], "600 K": [0.95, 0.95, 0.95, 0.93], "900 K": [0.95, 0.95, 0.95, 0.92]}, "highest_power_factor_over_relaxation_time_1e10_W_per_m_K2_s": {"300 K": 10, "600 K": 28, "900 K": 48}, "doping_at_that_power_factor_per_cm3": {"300 K": 8e+19, "600 K": 2e+20, "900 K": 3e+20}, "seebeck_coefficient_at_that_power_factor_microvolt_per_K": {"300 K": -135, "600 K": -136, "900 K": -145}, "gap_of_these_bands_eV": 1.75}, "structure": {"cell": {"a": 4.794, "c": 11.76}, "sites": [["Ba", "1a", 0, 0, 0], ["Sr", "2d", "1/3", "2/3", 0.3389], ["Te", "1b", 0, 0, 0.5], ["Te", "2d", "1/3", "2/3", 0.8218]], "relaxed_in": "r²SCAN+rVV10", "starting_structure": "a calculated one from the Open Quantum Materials Database"}, "ground_state": {"method": "r²SCAN+rVV10", "program": "dft", "energy_above_hull_meV_per_atom": 6, "magnetic_order": "none"}, "notes_on_the_results": {"notes": ["The bands have a gap of 1.75 eV, against a gap of 2.01 eV without spin–orbit coupling.", "Within 0.3 eV of their bottom, the conduction bands have minima at M (3 valleys). Valleys with a barrier of under 15 meV between them count as one. Where two bands cross, the interpolation can make the crossing look like a valley.", "The sums count the calculated bands' states within 1.2 eV of the band edges, with BoltzTraP2's limit on the Fermi function's argument (fd._FD_XMAX) set to 60. For the second set, our script finds the mean squared velocity at each energy in bins of 0.005 meV, on up to eight randomly shifted k-meshes.", "BoltzTraP2 interpolated the bands from 500 k-points that symmetry leaves distinct, and misses further points near the edges by about 1 meV. The crystal's lattice planes lie up to 11.8 Å apart, so each k-point near a band edge was put on a line of 12 across the zone, at right angles to those planes. As a check, the sums were repeated with lines of half as many, and with a Fourier series that is smoother from one line to the next, each time with other random shifts. That changes the given tables of Seebeck coefficients and conductivities by 3% or less, with a coefficient's size taken as at least 86 μV/K and at most 500.", "The undoped values hang on the gap, and the coefficient above all on the assumption that electrons and holes have the same relaxation time. At 900 K they hold only for a perfect crystal, since a real one's defects can outnumber so few carriers. At 300 and 600 K so few carriers cross the gap that they aren't given."]}, "run_times": {"this_property": ["r²SCAN single point, 2 runs (6 atoms): 7 s (50 k-points) and 9 s (243 k-points) on 4 vCPUs (AMD EPYC).", "r²SCAN single point with band energies, 2 runs (6 atoms, 50 k-points): 9 s (bands at 52 k-points) and 9 s (bands at 20 k-points) on 4 vCPUs (AMD EPYC).", "r²SCAN+SOC single point with band energies, 3 runs (6 atoms, 50 k-points): from 9 s (bands at 31 k-points) to 19 s (bands at 113 k-points) on 16 vCPUs, summing to 44 s.", "r²SCAN+SOC single point with band energies, 2 runs (6 atoms, 50 k-points, bands at 150 k-points): 90 s to 3.4 min each on 4 vCPUs (Intel Xeon).", "BoltzTraP2, band interpolation and Boltzmann transport, 3 runs (6 atoms, 8 bands): from 30 s to 33 s (both of those: 500 irreducible k-points) on 4 vCPUs (AMD EPYC), summing to 95 s.", "BoltzTraP2, band interpolation and search for valleys (6 atoms, 8 bands, 206 irreducible k-points): 3 s on 4 vCPUs (AMD EPYC).", "Together these used 40 vCPU-minutes."]}}